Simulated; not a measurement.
{"formula": "SrFe4Sb12", "space_group": "Im-3", "property": "electric field gradients and quadrupole couplings", "method": {"name": "r²SCAN", "program": "dft", "known_error": "In our tests on 74 crystals, none a known magnet or with a U, 83 quadrupole couplings lay typically 10% from the measured ones, but small ones can be far off, and in four salts with nearly degenerate d orbitals Fe's Mössbauer splittings were mostly 1.6 to 3 times too large."}, "notes": ["The gradients are for atoms at rest. Vzz is the tensor's principal value of largest size. A coupling is the size of eQVzz/h, for the isotope's tabulated quadrupole moment Q (Stone, IAEA, INDC(NDS)-0833, 2021).", "Spin–orbit coupling is left out, which can move the gradients at and beside Sb. In our tests it moved some heavy elements' by next to nothing, and Bi's in Bi₂Se₃ by over half.", "The gradients are those of the magnetic state, whose order, uneven filling of the orbitals or slight distortion can give a site a gradient or an asymmetry that the structure's symmetry forbids. Where it makes a site's atoms differ, the largest is given. An NQR line leaves out the hyperfine field of that order, which would split it.", "The remaining notes are on the crystal's structure and ground state.", "r²SCAN puts the magnetic metals Cr, Fe and Co too low in energy beside many of their compounds, so one that has been made can seem unstable, most of all where that element is among its competing phases.", "r²SCAN can give a metal moments that are too large, or that the real one lacks, and can choose the wrong order."], "caution": "Some of these results are doubtful; see the notes after them.", "structure": {"cell": {"a": 9.224}, "sites": [["Sr", "2a", 0, 0, 0], ["Fe", "8c", 0.25, 0.25, 0.25], ["Sb", "24g", 0, 0.1606, 0.3381]], "relaxed_in": "r²SCAN", "starting_structure": "a calculated one from the Materials Project"}, "values": {"sites": {"Sr": {"Vzz_1e21_V_per_m2": 0.0}, "Fe": {"Vzz_1e21_V_per_m2": 4.48, "asymmetry": 0.0}, "Sb": {"Vzz_1e21_V_per_m2": -17.6, "asymmetry": 0.4, "Vzz_axis": "along ⟨100⟩", "isotope": "121Sb", "quadrupole_coupling_size_MHz": 231, "highest_NQR_line_MHz": 67.3}}}, "ground_state": {"method": "r²SCAN", "program": "dft", "energy_above_hull_meV_per_atom": 41, "magnetic_order": "antiferromagnetic"}, "notes_on_the_results": {"notes": ["By Löwdin's projections, Sb's p orbital along the axis of Vzz holds 1.22 electrons, and the two across it 1.07 each on average. These counts move charge from anions to cations, so they compare only between sites with like neighbours, and to about 0.03 electron. In our tests an imbalance of under 0.2 electron followed the gradient poorly.", "At Fe, a coarser mesh of k-points may change the gradient by up to a quarter, or by 0.04 × 10²¹ V/m² where it is small."]}, "run_times": {"this_property": ["r²SCAN single point with electric field gradients, 2 runs (34 atoms, spin-polarised): 37 s (5×5×5 k-mesh) and 48 s (128 k-points) on 16 vCPUs (AMD EPYC).", "r²SCAN single point (34 atoms, 128 k-points, spin-polarised): 71 s on 16 vCPUs (AMD EPYC).", "Together these used 42 vCPU-minutes."]}}